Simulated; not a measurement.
{"formula": "Ti12RhIn3", "space_group": "P4/mmm", "property": "magnetic ordering temperature, exchange couplings and magnons", "method": {"name": "r²SCAN linear response, with a classical Monte Carlo", "program": "The DFT code and UppASD 6.0.2"}, "notes": ["The spins are turned slightly, with all the electrons free to relax, and the energy is mapped on E = −Σ J e·e over pairs of unit vectors, so a positive J favours parallel spins.", "The magnons are from linear spin-wave theory without anisotropy, and the long waves depend too much on distant couplings to be settled. The higher magnons would be broadened by the electrons' spin flips.", "The response is on a k-mesh of 432 points, with 172 empty bands and a smearing of 0.1 eV.", "The Curie–Weiss temperature is much rougher than an ordering temperature, and can have the wrong sign where couplings compete.", "A coupling's neighbours are the number of such pairs that an atom of its first site has, on average.", "An element's sites are numbered as they come in the structure.", "The remaining notes are on the crystal's structure and ground state.", "r²SCAN can give a metal moments that are too large, or that the real one lacks, and can choose the wrong order."], "caution": "Some of these results are doubtful; see the notes after them.", "values": {"mean_field_temperature_K": 616, "curie_weiss_temperature_K": 527, "model_keeps_the_order": true, "magnon_bandwidth_meV": 452, "mean_spins_with_what_they_induce_μB": {"Ti1": 1.24, "Ti2": 1.58, "Ti3": 1.65, "Ti4": 0.62, "Ti5": 1.45}, "chief_couplings": [{"pair": "Ti1–Ti4", "distance_Å": 2.72, "neighbours": 8, "J_meV": 13.5}, {"pair": "Ti3–Ti4", "distance_Å": 2.91, "neighbours": 4, "J_meV": 15.1}, {"pair": "Ti3–Ti4", "distance_Å": 5.22, "neighbours": 8, "J_meV": 3.9}, {"pair": "Ti2–Ti5", "distance_Å": 2.96, "neighbours": 8, "J_meV": 20.5}, {"pair": "Ti3–Ti5", "distance_Å": 2.98, "neighbours": 4, "J_meV": 22.6}, {"pair": "Ti4–Ti4", "distance_Å": 3.07, "neighbours": 4, "J_meV": -1.3}, {"pair": "Ti5–Ti5", "distance_Å": 3.07, "neighbours": 4, "J_meV": 14.8}, {"pair": "Ti1–Ti1", "distance_Å": 4.33, "neighbours": 4, "J_meV": 13.9}]}, "structure": {"cell": {"a": 4.335, "c": 15.267}, "sites": [["Ti", "1a", 0, 0, 0], ["Ti", "1b", 0, 0, 0.5], ["Ti", "2g", 0, 0, 0.2341], ["Ti", "4i", 0, 0.5, 0.1071], ["Ti", "4i", 0, 0.5, 0.3676], ["Rh", "1c", 0.5, 0.5, 0], ["In", "1d", 0.5, 0.5, 0.5], ["In", "2h", 0.5, 0.5, 0.2384]], "relaxed_in": "r²SCAN", "starting_structure": "a calculated one from the Alexandria database"}, "ground_state": {"method": "r²SCAN", "program": "dft", "energy_above_hull_meV_per_atom": 45, "magnetic_order": "ferromagnetic"}, "notes_on_the_results": {"notes": ["In this calculation it is a metal.", "All of one atom's couplings add up to: Ti1 +115, Ti2 +174, Ti3 +155, Ti4 +60.6, Ti5 +160 meV. The model fades them out between 7 and 14 Å, and each sum is of the faded ones, though the chief couplings are given whole.", "This order isn't quite stable in the model, but cooling it in UppASD finds nothing that is lower by a thousandth of its energy.", "In one direction its order has next to no stiffness, since its layers or chains are hardly coupled or since couplings cancel, and a lone layer or chain of such spins never quite orders. So the Monte Carlo's figure is only an estimate: the temperature at which the order spreads across the finite sample that was simulated, or across one of its layers. Whether and where the real crystal orders would depend on its anisotropy and on quantum fluctuations, which are left out. Couplings that oppose this order cancel 36% of those that favour it. The Monte Carlo's figure is sensitive to errors in that share."]}, "run_times": {"this_property": ["r²SCAN single point (16 atoms, 50 k-points, spin-polarised, light settings): 31 s on 4 vCPUs (Intel Xeon).", "r²SCAN single point with exchange couplings (16 atoms, 432 k-points, spin-polarised): 2.7 h on 16 vCPUs (Intel Xeon).", "UppASD, classical Heisenberg Monte Carlo temperature scan with the model's ground state and spin waves (12 spins and 2,796 couplings per cell, supercells of some thousands of spins): 2.9 min on 16 vCPUs (AMD EPYC).", "Together these used 44 vCPU-hours."]}}